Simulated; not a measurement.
{"formula": "CaAg2Al2", "space_group": "P4/nmm", "property": "optical response and colour of a metal", "method": {"name": "r²SCAN", "program": "dft", "known_error": "In our tests on 21 metals, its reflectance near 633 nm missed the measured one by 4 percentage points in the median, but by 19 to 28 in copper, TiN and AuAl₂, and in an earlier test by 38 in VN."}, "notes": ["The spectrum is that of independent particles, without local fields or spin–orbit coupling. The free electrons' damping isn't calculated, but taken as 0.1 eV. The transitions between bands are smeared by 0.1 eV, and their lifetimes, which would smooth peaks and dips, are left out.", "A reflectance is a flat surface's at normal incidence, and the colour is that of its mirror reflection in daylight. They and ε are means over polarisations. The film is free-standing and has that mean ε, and the sunlight is AM1.5G. The sphere is far smaller than the wavelength, and a value for a range is a mean over photon energy.", "r²SCAN puts the filled d bands of Ag too high, so any transitions from them begin too low, in a true metal by some tenths of an eV.", "The lowest plasmon is taken as the first energy at which ε₁ rises through zero with an ε₂ under 2, or under 5 if that zero is sharp. The strongest peak of energy loss can lie far higher. Over 8 eV ε₁ often grazes zero, so the plasmon can be many eV wide, and another zero could have counted. Its energy hasn't been tested against measurement."], "structure": {"origin_choice": 2, "cell": {"a": 4.328, "c": 11.015}, "sites": [["Ca", "2c", 0.25, 0.25, 0.2514], ["Ag", "2a", 0.75, 0.25, 0], ["Ag", "2c", 0.25, 0.25, 0.6361], ["Al", "2b", 0.75, 0.25, 0.5], ["Al", "2c", 0.25, 0.25, 0.8677]], "relaxed_in": "r²SCAN", "starting_structure": "a calculated one from the Alexandria database"}, "values": {"unscreened_plasma_energy_of_free_electrons_eV": 5.88, "least_unscreened_plasma_energy_over_polarisations_eV": 4.59, "polarisation_of_plasmon_and_onset": "across c", "lowest_plasmon_eV": 11.16, "interband_onset_eV": null, "reflectance_percent": {"450 nm": 62, "550 nm": 73, "633 nm": 72, "650 nm": 72}, "permittivity_at_633_nm": {"ε1": -13, "ε2": 13}, "interband_ε2": {"0.5 eV": 87, "0.75 eV": 43, "1 eV": 21, "1.25 eV": 16, "1.5 eV": 13, "2 eV": 12, "3 eV": 5.1, "5 eV": 4.6}, "plasmonic_quality_−ε1/ε2_at_633_nm": 1.0, "colour_CIELAB": {"L*": 88, "a*": -5, "b*": 9, "C*": 10}, "sunlight_absorbed_by_an_opaque_piece_percent": 25, "daylight_through_a_10_nm_film_percent": 35, "width_of_hyperbolic_range_eV": 0.0, "absorption_of_a_small_sphere_in_water_um2_per_um3": {"400 to 700 nm": 30, "700 to 1350 nm": 3.9}, "mean_interband_ε2_from_800_to_2500_nm": 30}, "ground_state": {"method": "r²SCAN", "program": "dft", "energy_above_hull_meV_per_atom": 53, "magnetic_order": "none"}, "notes_on_the_results": {"notes": ["The free electrons' plasma energy is 5.88 eV (6.4 across c and 4.6 along c). The plasmon is given for light polarised across c, where the crystal conducts best. With the transitions between bands, the lowest plasmon lies at 11.16 eV, where that polarisation's ε₁ rises through zero and ε₂, with the free electrons' part, is 0.94.", "Up to 8 eV, the mean ε₂ of the transitions between bands has a local peak of 7.2 at 3.6 eV. For light polarised across c, the ε₂ of the transitions between bands is already over 1 at 0.3 eV, the lowest energy that is looked at, so no onset is given. A clear window, in which it stays under 1 just above the plasmon, is looked for only where the plasmon lies under 5 eV.", "At 633 nm, by axis, ε is −11 + 15i across c and −16 + 8.1i along c. Depending on the polarisation, it reflects 68% across c and 81% along c, a contrast of 14 points by the unrounded values.", "The absorption of a small sphere of it in water has no strong, clear peak between 0.5 and 5 eV, but rises to 106 μm² per μm³ by 5 eV. The sphere's plasmon needs ε₁ near −3.5 and a small ε₂.", "From 3.00 eV to 3.50 eV, ε₁ is negative for one polarisation and positive for another. But to count as hyperbolic it has to be larger in size than ε₂ in both, and no such range is 0.05 eV wide. Within that stretch it comes nearest at 3.40 eV, where ε is −3.2 + 6.1i across c and 1.0 + 8.0i along c."]}, "run_times": {"this_property": ["r²SCAN single point with independent-particle optics (10 atoms, 294 k-points, 147-point k-mesh for the optics, 128 bands, k·p interpolation between the k-points): 72 s on 4 vCPUs (AMD EPYC)."]}}